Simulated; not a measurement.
{"formula": "RbCu2TaTe4", "space_group": "Ama2", "property": "spin–orbit splittings at the band edges", "method": {"name": "r²SCAN with spin–orbit coupling", "program": "dft", "known_error": "In our tests on 11 semiconductors with no atom heavier than tellurium, r²SCAN's split-off energies were typically 5% under the measured ones (in Carrier and Wei, arXiv:cond-mat/0403409), while its gaps are usually too narrow, and its spin splittings have had only one test against measurement (Sakano et al., arXiv:1205.3005)."}, "notes": ["The bands, and so the gap, were made self-consistent with spin–orbit coupling, with no atom moved.", "Coordinates of k are in the reciprocal axes of the conventional cell.", "The remaining notes are on the crystal's structure and ground state.", "r²SCAN+rVV10 puts Cu's and Ag's filled d levels too high, so such a compound's gap is typically 0.6 to 1.1 eV too narrow, and can close."], "values": {"r²SCAN_gap_without_the_coupling_eV": 1.37, "r²SCAN_gap_with_the_coupling_eV": 1.29, "valence_top_at": "near k = (0.02, 0.5, 0.5)", "conduction_bottom_at": "near k = (0.17, 1, 0)", "valence_spin_splitting_meV": 10, "valence_spin_splitting_coefficient_α_eV_Å": 0.32, "conduction_spin_splitting_meV": 70, "conduction_spin_splitting_coefficient_α_eV_Å": 0.33}, "structure": {"cell": {"a": 8.153, "b": 20.351, "c": 5.95}, "sites": [["Rb", "4b", 0.25, 0.186, 0], ["Cu", "4a", 0, 0, 0.2538], ["Cu", "4b", 0.25, 0.396, 0.2438], ["Ta", "4b", 0.25, 0.3957, 0.7435], ["Te", "4b", 0.25, 0.2907, 0.491], ["Te", "4b", 0.25, 0.5018, 0.4845], ["Te", "8c", 0.0123, 0.1052, 0.4985]], "relaxed_in": "r²SCAN+rVV10", "starting_structure": "a calculated one from the Materials Project"}, "ground_state": {"method": "r²SCAN+rVV10", "program": "dft", "energy_above_hull_meV_per_atom": 0, "magnetic_order": "none"}, "notes_on_the_results": {"notes": ["Without the coupling, the valence edge at the zone-boundary point k = (0, 0.5, 0.5) has three levels within 309 meV. With it, the second pair of levels there lies 243 meV lower than the first, and the third 435 meV lower. The closest fit to one threefold level has a split-off energy of 238 meV. That doesn't count as a value, since levels so far apart may be unrelated, and fit by chance.", "Without the coupling, the conduction edge isn't a threefold level that lies clear of the other bands, so it gets no split-off energy.", "Spins at the valence edge: the band's two branches lie 10 meV apart. The edge lies 0.016 Å⁻¹ from the zone-boundary point k = (0, 0.5, 0.5), where time reversal makes them meet, and 3.0 meV higher than the band there. Near that point they part by 2αk, with a linear coefficient α of 0.32 eV Å along [1 0 0], 0.15 roughly along [0 0 1], and next to nothing at right angles to both. The spins mix Rashba's pattern with Dresselhaus's. Their component along any one axis makes up at most 84% of their squared length, with each direction of k weighted by its splitting squared. The points that are equivalent to it, or nearly, have other axes, and over them all the share is 42%. Rashba's pattern makes up 83% of the spins' squared length, with the same weights.", "Spins at the conduction edge: the band's two branches lie 70 meV apart. The edge lies 0.128 Å⁻¹ from the zone-boundary point k = (0, 1, 0), where time reversal makes them meet, and 16 meV lower than the band there. Near that point they part by 2αk, with a linear coefficient α of 0.33 eV Å across [0 0 1] and next to nothing along it. The spins circle round the point at right angles to k, in Rashba's pattern. Their component along any one axis makes up at most 59% of their squared length, with each direction of k weighted by its splitting squared. But the spin–orbit field that splits the branches keeps less to one axis than the spins do, since they follow it more fully along some axes than along others. The field's share, which is the largest α² over the sum of α² along α's three principal axes, is 53%, and counts as the overall share. Rashba's pattern makes up 99% of the spins' squared length, with the same weights."]}, "run_times": {"this_property": ["r²SCAN single point, 2 runs (16 atoms): 28 s (24 k-points) and 57 s (80 k-points) on 4 vCPUs (AMD EPYC).", "r²SCAN single point with band energies, 2 runs (16 atoms, 24 k-points): 35 s (bands at 55 k-points) and 37 s (bands at 64 k-points) on 16 vCPUs (AMD EPYC).", "r²SCAN+SOC single point with band energies (16 atoms, 24 k-points, with a search for the band edges over many further k-points): 1.9 min on 16 vCPUs (AMD EPYC).", "Together these used 56 vCPU-minutes."]}}